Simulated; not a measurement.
{"property": "migration barrier of a dopant or an impurity", "host": "LiTaO3", "host_structure": "rhombohedral", "guest": "V", "defect": "interstitial V", "charge": 2, "unpaired_electrons": 3, "choice_of_charge": "A rough first look in r²SCAN tried the charges +5, +4, +3 and +2. This one was taken as the lowest of those over part of the gap. It needn't be the stable one at a given Fermi level.", "definition": "The highest point of the lowest path that was found on which the guest can travel without end in at least one direction, counted from the defect's lowest form (a form is a relaxed local minimum), at a fixed charge and spin. As for diffusion in equilibrium, the path needn't pass through that form, though a guest that starts there has to get out of it first. The guest may take a host atom's site while that atom stays beside it (within 3.3 Å for the lowest form, unless the path has a lower one, and about 4.7 Å on the way, or 0.3 Å more in the larger cell). It leaves out the energy to form the defect, and any trapping at others.", "method": "Plane-wave PAW DFT in our DFT code, on the host's r²SCAN lattice, with the supercell fixed and all atoms free. Forms were relaxed from many starts and joined by climbing-image elastic bands, in r²SCAN at 420 eV, in 80 sites with one mean-value k-point. The search then went on from its low forms and hops in 250 sites with the Γ point. In all it took 262 relaxations and 206 bands in r²SCAN. r²SCAN's barrier is from single points on the deciding structures, at 520 eV with one mean-value k-point. HSE06's adds to each of those the change from r²SCAN to HSE06 in the 80-site cell, where both relaxed the forms and the bands. HSE06 had no search of its own. The number of unpaired electrons was held, and a path on which it changes could be lower. A charged cell has a uniform background, and no correction, which would nearly cancel in a barrier. There is no zero-point, thermal, spin–orbit or added dispersion term.", "known_errors": "Against measured barriers of interstitials, r²SCAN missed 13 in covalent semiconductors, mostly silicon, by 0.11 eV on average (at worst 0.75 too low); 5 of H, Li and He in TiO₂, SnO₂ and In₂O₃ by 0.42 eV on average (at worst 1.15 too low); and 10 loosely measured ones, most in nitrides, by 0.43 eV on average (at worst 1.15 too low). HSE06 did about as well. None was of a halogen or in HfO₂, ZrO₂ or Al₂O₃, and a measured barrier can include trapping or be along a harder direction. The search can miss a lower form or path. A second one, with other random starts and twice the effort, moved 3 of 97 barriers by over 0.1 eV. VASP, on the same structures, came within 0.02 eV of 18 r²SCAN barriers of closed-shell defects in hosts with a gap, on average, and 0.11 at worst.", "migration_barrier_eV": {"r2SCAN": 2.56, "HSE06": 2.55}, "r2SCAN_barrier_is_for_travel": "in all three dimensions", "directions": {"about": "These are r²SCAN's as relaxed, and those by extent count from form A. Directions and planes are in the conventional cell, and stand for their equivalents, which together may span more dimensions than one path does. All but the lowest had a lighter search, and so are upper bounds.", "r2SCAN_barriers_by_extent_of_travel_eV": {"in all three dimensions": 2.56}, "if_it_never_rests_on_a_host_site": {"r2SCAN_barrier_eV": 2.48, "from_a_form_whose_r2SCAN_energy_is_eV": 0.54, "which_is": "V between the sites. Nearest to the guest are 6 O at 2.05 to 2.08 Å and 1 Li at 2.27 Å."}}, "path": {"about": "Structures and energies here are r²SCAN's as relaxed, before the final single points, and energies count from form A. A letter stands for all of a form's copies by symmetry, and a hop may be taken either way. Up to five of the lowest forms are listed, with those on the path. Other atoms than those named may lie well off their sites.", "forms": {"A": {"r2SCAN_energy_eV": 0.0, "is": "V on a site of Li, with a displaced Li atom 3.0 Å from it. Nearest to the guest are 6 O at 2.10 to 2.12 Å."}, "B": {"r2SCAN_energy_eV": 0.46, "is": "V between the sites, with a displaced Li atom 3.6 Å from it. Nearest to the guest are 6 O at 2.08 to 2.12 Å."}, "C": {"r2SCAN_energy_eV": 0.54, "is": "V between the sites. Nearest to the guest are 6 O at 2.05 to 2.08 Å and 1 Li at 2.27 Å."}, "D": {"r2SCAN_energy_eV": 0.55, "is": "V 0.5 Å from a site of Li, with a displaced Li atom 2.2 Å from it. Nearest to the guest are 6 O at 2.04 to 2.10 Å and 1 Li at 2.22 Å."}, "E": {"r2SCAN_energy_eV": 1.72, "is": "V on a site of Ta, with a displaced Li atom 3.0 Å from it, and a host atom on another element's site. Nearest to the guest are 6 O at 2.00 to 2.15 Å."}, "F": {"r2SCAN_energy_eV": 1.73, "is": "V on a site of Ta, with a displaced Li atom 2.4 Å from it, and a host atom on another element's site. Nearest to the guest are 6 O at 1.98 to 2.14 Å and 1 Li at 2.41 Å."}, "G": {"r2SCAN_energy_eV": 2.32, "is": "V between the sites. Nearest to the guest are 5 O at 1.88 to 2.13 Å."}}, "hops": [{"hop": 1, "between": ["A", "B"], "largest_moves": "V by 1.7 Å", "r2SCAN_energies_along_it_eV": [0.0, 0.84, 1.52, 0.8, 0.46]}, {"hop": 2, "between": ["B", "C"], "largest_moves": "Li by 2.9 Å", "r2SCAN_energies_along_it_eV": [0.46, 0.54, 0.8, 0.98, 1.05, 1.01, 0.79, 0.61, 0.54]}, {"hop": 3, "between": ["C", "G"], "largest_moves": "Li by 1.1 Å and V by 1.0 Å", "r2SCAN_energies_along_it_eV": [0.54, 0.64, 1.05, 2.38, 2.32]}, {"hop": 4, "between": ["D", "G"], "largest_moves": "V by 2.0 Å", "r2SCAN_energies_along_it_eV": [0.55, 0.95, 2.36, 2.34, 2.56, 2.44, 2.32], "is_the_highest": true, "its_moments_or_occupations_change_on_the_way": true}], "a_sequence_of_hops_that_repeats": [1, 2, 3, 4, 4, 3, 2, 1], "at_the_highest_saddle": "Nearest to the guest are 4 O at 1.93 to 2.10 Å."}, "other_spins_with_energies_over_this_lowest_form": [{"unpaired_electrons": 1, "lowest_form_eV": {"r2SCAN_in_the_smaller_cell": 0.73}, "top_of_its_path_eV": {"r2SCAN_in_the_smaller_cell": 2.89}}], "r2SCAN_as_relaxed_by_sites_in_the_supercell_eV": {"80": 2.51, "250": 2.56, "80, for the larger cell's form and saddle": 2.5}, "structures": {"about": "The cells are the host's r²SCAN ones. The atoms are those within 4.5 Å of the guest, in Å from it, as r²SCAN relaxed them. The saddle needn't lie beside the lowest form.", "space_group": "R3c (161)", "conventional_cell_ang": [[5.137, 0.0, 0.0], [-2.568, 4.449, 0.0], [0.0, 0.0, 13.802]], "supercell_ang": [[0.0, 0.0, -13.802], [0.0, 14.829, 4.601], [12.842, 7.414, -4.601]], "lowest_form": ["V 0.00 0.00 0.00", "O 1.90 -0.02 0.87", "O -0.91 1.68 0.87", "O -0.94 -1.67 0.85", "O -1.55 -0.13 -1.41", "O 0.66 1.42 -1.41", "O 0.86 -1.34 -1.40", "Ta 0.00 0.01 -2.86", "Li 0.01 -3.00 -0.49", "Ta -2.61 -1.50 -0.47", "Ta 2.63 -1.49 -0.46", "Ta 0.00 3.02 -0.48", "O 1.59 -2.74 0.85", "O -3.19 -0.05 0.87", "O 1.57 2.82 0.86", "Ta -2.59 1.49 1.84", "Ta 2.59 1.53 1.83", "O -1.63 0.21 3.16", "O 1.01 1.34 3.16", "Ta 0.03 -2.98 2.02", "O 0.68 -1.51 3.20", "Li -2.58 1.50 -2.10", "Li 2.59 1.50 -2.10", "O -1.81 -2.97 -1.44", "O 3.55 -0.15 -1.45", "O -1.63 3.18 -1.45", "Li -0.02 -2.95 -2.55", "Li -2.58 -1.46 2.53", "Li 0.00 2.99 2.53", "Li 2.60 -1.45 2.54", "O 1.66 0.20 -3.74", "O -0.99 1.34 -3.76", "O -0.64 -1.51 -3.78", "Ta 0.00 0.05 4.14"], "highest_saddle": ["V 0.00 0.00 0.00", "O -0.44 -1.14 -1.49", "O 0.48 1.16 1.48", "O -1.72 -0.63 1.00", "O 1.73 0.63 -1.02", "O -0.36 2.22 -0.99", "O 0.35 -2.20 1.05", "Li 1.51 -0.75 1.93", "Li -1.45 0.80 -2.06", "Ta -1.38 -2.37 -0.21", "Ta 1.37 2.40 -0.08", "Ta -1.33 0.87 2.30", "Ta 1.31 -0.75 -2.54", "O 2.24 -2.03 -1.23", "O -2.29 2.11 1.23", "O -3.21 0.69 -1.13", "O -0.32 -0.51 3.47", "O 0.30 0.58 -3.48", "O 3.26 -0.76 1.19", "O 2.94 2.10 1.12", "O -2.99 -2.05 -1.12", "Li -1.28 -2.18 2.90", "Li -3.83 -0.69 0.47", "Li 1.27 2.23 2.99", "Li -1.30 3.71 0.53", "O 0.65 3.76 1.14", "O -0.62 -3.83 -1.12", "O -2.24 -0.49 -3.46", "O 2.30 0.54 3.43", "O 0.70 -2.27 -3.53", "O -0.65 2.22 3.59", "O -2.18 -3.48 1.19", "Li 3.86 0.77 -1.79", "Li 1.29 -3.71 -1.83", "Ta 1.27 -3.64 2.08", "Ta 3.82 -2.18 -0.21", "O 2.29 3.59 -1.17", "O 1.89 -2.16 3.38", "Ta -3.85 2.23 -0.18", "O -1.89 2.17 -3.42"]}, "warnings_in_any_run_including_those_set_aside": {"cutoff_below_recommended": "The cutoff of 420 eV is below the recommended 500 eV.", "changed_orbitals": "An atom's p, d or f electrons moved to other orbitals or atoms between two SCF runs.", "changed_spin": "The magnetic moment of an atom or the cell changed by 0.3 Bohr magnetons between two SCF runs.", "neb_electronic_states": "The barrier may be based on energies from two different electronic states.", "neb_end_point": "The last end point is at least 1.454 eV higher than another geometry on the same side of the energy maximum, so the barrier from this end point is underestimated.", "barrier_in_doubt": "The path is highest at an end point, so it has no barrier, to the accuracy of force_tolerance.", "lost_moment": "An atom or the cell lost its initial magnetic moment."}, "run_times": ["a first look at one charge, with several r²SCAN relaxations side by side, in our DFT code (81 atoms): 758 s on 16 vCPUs (AMD EPYC).", "a stretch of the search, which is many r²SCAN relaxations and elastic bands, in our DFT code, 14 runs (81 to 251 atoms): 920 to 10,837 s each on 16 vCPUs (AMD EPYC, Intel Xeon).", "r²SCAN single point, in our DFT code, 6 runs (81 atoms): 9 to 24 s each on 16 vCPUs (AMD EPYC, Intel Xeon).", "r²SCAN single point, at the higher cutoff and on the finer mesh, in our DFT code, 3 runs (251 atoms): 80 to 149 s each on 16 vCPUs (AMD EPYC).", "relaxations in r²SCAN and then in HSE06, in our DFT code (81 atoms): 150 s on 16 vCPUs (AMD EPYC).", "elastic bands in r²SCAN and then in HSE06, with their ends' relaxations, in our DFT code, 2 runs (81 atoms): 779 to 898 s each on 16 vCPUs (AMD EPYC).", "HSE06 single point, in our DFT code (81 atoms): 108 s on 16 vCPUs (AMD EPYC)."]}